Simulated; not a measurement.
{"formula": "BaV6S8", "space_group": "R-3", "property": "relaxed structure and formation energy", "method": {"name": "r²SCAN", "program": "dft", "known_error": "On magnetic metals in our tests, it missed measured formation enthalpies by 0.08 eV per atom and volumes by 2% on average. Its competing phases and elements may have used any of our builds. Put on one zero, their energies agreed within 0.13 meV per atom in nine of ten, but about one magnetic run in fifty ended in another state."}, "notes": ["A learned potential took the relaxation's first steps, and DFT finished it. No distortion of lower symmetry was looked for, except any that an order of spins or orbitals brings, so the crystal may be unstable against one.", "The hull is built from a list of measured and predicted phases of these elements, in the same method. Most of those were relaxed by a learned potential and then loosely by DFT, which in a few left the potential's cell as it was.", "In our tests the cohesive energies of 22 transition metals missed by 0.4 eV per atom on average, and a compound carries its elements' errors in proportion.", "The states at the Fermi level are averaged over about 0.1 eV.", "A label such as S1 counts that element's sites, in the structure's order.", "The formation energy is relative to bcc Ba, bcc V and orthorhombic S₈.", "Our list of phases has no other structure of this formula, so none was compared.", "Without a U, r²SCAN can turn an insulating sulfide or selenide with moments into a metal, as r²SCAN did GaV₄S₈ in our tests, though most such metals had no gap in HSE06 either.", "r²SCAN can give a metal moments that are too large, or that the real one lacks, and can choose the wrong order.", "r²SCAN's large moments on V made several metals' volumes over 5% too large in our tests."], "values": {"formation_energy_eV_per_atom": -1.345, "energy_above_hull_meV_per_atom": 115, "cohesive_energy_eV_per_atom": 4.92, "band_gap_eV": 0.0, "states_at_fermi_level_per_eV_per_atom": 0.55, "unenhanced_sommerfeld_coefficient_mJ_per_K2_per_mol_of_atoms": 1.3, "density_g_per_cm3": 4.02, "volume_Å3_per_atom": 19.27, "magnetic_order": "antiferromagnetic", "kind_of_order_is_decided_in_this_method": true, "net_moment_μB_per_formula_unit": 0.0, "dimensions_of_bonding": 3, "is_polar": false, "nearest_neighbours_Å": {"V–S": 2.32, "Ba–S": 2.97}, "neighbours": {"Ba": "8 S (2 at 2.97 and 6 at 3.27 Å) [BaS₈ cube]", "V": "5 S (1 at 2.32, 2 at 2.42 and 2 at 2.44 Å) and 5 V (2 at 2.90, 2 at 2.91 and 1 at 3.16 Å) [VS₅ square pyramid]", "S1": "3 V at 2.32 Å and 1 Ba at 2.97 Å", "S2": "4 V (2 at 2.42 and 2 at 2.44 Å) and 1 Ba at 3.27 Å"}, "lowest_mixture_of_other_formulas": [{"formula": "V3S4", "space_group": "C2/m", "share_of_atoms": 0.467, "formation_energy_eV_per_atom": -1.304, "structure_is_from": "the Materials Project"}, {"formula": "VS", "space_group": "P6_3/mmc", "share_of_atoms": 0.4, "formation_energy_eV_per_atom": -1.319, "structure_is_from": "the Materials Project"}, {"formula": "BaS", "space_group": "Fm-3m", "share_of_atoms": 0.133, "formation_energy_eV_per_atom": -2.428, "structure_is_from": "the Materials Project"}], "energy_above_that_mixture_meV_per_atom": 115}, "structure": {"cell": {"a": 9.323, "c": 11.518}, "sites": [["Ba", "3a", 0, 0, 0], ["V", "18f", 0.013, 0.1861, 0.3967], ["S", "6c", 0, 0, 0.2581], ["S", "18f", 0.0229, 0.3088, 0.5862]], "relaxed_in": "r²SCAN", "before_relaxation": {"source": "a calculated one from the Alexandria database", "space_group": "R-3", "cell": {"a": 9.064, "c": 11.574}, "sites": [["Ba", "3a", 0, 0, 0], ["V", "18f", 0.0146, 0.1838, 0.397], ["S", "6c", 0, 0, 0.2549], ["S", "18f", 0.0179, 0.3093, 0.5817]]}}, "notes_on_the_results": {"notes": ["Through its 8 S, Ba shares edges with 6 V, and corners with 18 V. Through its 5 S, V shares edges with 1 Ba and 5 V, and corners with 3 Ba and 4 V (V–S–V 127 to 140°)."]}, "run_times": {"relaxation_and_ground_state": ["The learned potential PET-OMat, first guess at the structure, which DFT may not use (15 atoms): 11 s on 4 vCPUs (AMD EPYC).", "r²SCAN single point (15 atoms, 32 k-points, spin-polarised): 13 s on 4 vCPUs (AMD EPYC).", "r²SCAN single point, 21 runs: from 7 s (15 atoms, 196 k-points, light settings) to 67 s (15 atoms, 324 k-points, spin-polarised) on 16 vCPUs (AMD EPYC), summing to 9.9 min.", "r²SCAN relaxation, 6 runs (spin-polarised): from 20 s (15 atoms, 128 k-points, 7 steps) to 81 s (30 atoms, 4×4×4 k-mesh, 8 steps) on 16 vCPUs (AMD EPYC), summing to 4.8 min.", "r²SCAN single point with band energies (15 atoms, 324 k-points, bands at 136 k-points, spin-polarised): 52 s on 16 vCPUs (AMD EPYC).", "Together these used 4.2 vCPU-hours."]}}